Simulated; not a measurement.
{"formula": "Ca6Ge2O", "space_group": "P2_1/c", "property": "electric field gradients and quadrupole couplings", "method": {"name": "r²SCAN", "program": "dft", "known_error": "In our tests on 74 crystals, 83 quadrupole couplings of various elements lay typically 10% from the measured ones, and within 25% four times in five, though small ones can be far off."}, "notes": ["The gradients are for atoms at rest. Vzz is the tensor's principal value of largest size. A coupling is the size of eQVzz/h, for the isotope's tabulated quadrupole moment Q (Stone, IAEA, INDC(NDS)-0833, 2021). A site's number counts its element's sites in the structure's order."], "caution": "Some of these results are doubtful; see the notes after them.", "structure": {"cell": {"a": 6.779, "b": 6.91, "c": 11.775, "beta": 125.1}, "sites": [["Ca", "4e", 0.1741, 0.0142, 0.2442], ["Ca", "4e", 0.2381, 0.7151, 0.0366], ["Ca", "4e", 0.3221, 0.2024, 0.0376], ["Ge", "4e", 0.2604, 0.0425, 0.7502], ["O", "2a", 0, 0, 0]], "relaxed_in": "r²SCAN", "starting_structure": "a calculated one from the Alexandria database"}, "values": {"sites": {"Ca1": {"Vzz_1e21_V_per_m2": -2.27, "asymmetry": 0.88, "isotope": "43Ca", "quadrupole_coupling_size_MHz": 2.24, "highest_NQR_line_MHz": 0.44}, "Ca2": {"Vzz_1e21_V_per_m2": -1.82, "asymmetry": 0.64, "isotope": "43Ca", "quadrupole_coupling_size_MHz": 1.79, "highest_NQR_line_MHz": 0.368}, "Ca3": {"Vzz_1e21_V_per_m2": -1.84, "asymmetry": 0.54, "isotope": "43Ca", "quadrupole_coupling_size_MHz": 1.81, "highest_NQR_line_MHz": 0.376}, "Ge": {"Vzz_1e21_V_per_m2": 4.12, "asymmetry": 0.74, "isotope": "73Ge", "quadrupole_coupling_size_MHz": 19.5, "highest_NQR_line_MHz": 3.1}, "O": {"Vzz_1e21_V_per_m2": -0.48, "asymmetry": 0.8, "Vzz_axis": "at 40° to its shortest bond (to Ca)", "isotope": "17O", "quadrupole_coupling_size_MHz": 0.3, "highest_NQR_line_MHz": 0.082}}}, "ground_state": {"method": "r²SCAN", "program": "dft", "energy_above_hull_meV_per_atom": 65, "magnetic_order": "none"}, "notes_on_the_results": {"notes": ["By Löwdin's projections, O's p orbital along the axis of Vzz holds 1.70 electrons, and the two across it 1.69 each on average. These counts move charge from anions to cations, so they compare only between sites with like neighbours, and to about 0.03 electron. In our tests an imbalance of under 0.2 electron followed the gradient poorly.", "Where the asymmetry is near 1, Vzz's sign and axis say little.", "The remaining notes are on the crystal's structure and ground state.", "Learned potentials relaxed some other structures of this formula and put them higher, and DFT didn't calculate them, so one may still be lower.", "At its size, the gap in r²SCAN is typically 20 to 40% too narrow, by our tests, and can be under half the real one."]}, "run_times": {"this_property": ["r²SCAN single point with electric field gradients (18 atoms, 96 k-points): 14 s on 16 vCPUs (AMD EPYC).", "r²SCAN single point (18 atoms, 96 k-points): 18 s on 16 vCPUs (AMD EPYC).", "Together these used 8.5 vCPU-minutes."]}}